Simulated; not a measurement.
{"formula": "LaScO3", "space_group": "P6_3/mmc", "property": "refractive index and optical absorption", "method": {"name": "r²SCAN by independent particles, moved to HSE06's gap, without excitons, local fields, phonons or spin–orbit coupling", "program": "dft", "known_error": "In our tests on 54 crystals with direct gaps over 1.2 eV, it missed the refractive index measured below the gap by 3% on average, while Abbe numbers were about a quarter too high, and absorption near the edge was often only half the measured."}, "notes": ["r²SCAN misplaces the f levels of La, so the transitions from or to them are unreliable.", "The remaining notes are on the crystal's structure and ground state.", "The gap in r²SCAN is typically 20 to 30% too narrow, by our tests."], "values": {"refractive_index_at_long_wavelengths": 1.96, "electronic_permittivity": 3.83, "refractive_index_at_589_nm": 1.99, "refractive_index_at_589_nm_by_polarisation": {"across c": 1.99, "along c": 2.01}, "birefringence_at_long_wavelengths": 0.018, "birefringence_at_589_nm": 0.02, "abbe_number": 39, "onset_of_direct_absorption_at_1_per_μm_eV": 5.56, "onset_above_band_gap_eV": 0.65, "onset_of_direct_absorption_at_10_per_μm_eV": 6.55, "direct_absorption_at_589_nm_per_μm": 0, "efficiency_of_an_ideal_solar_cell_0.5_μm_thick_by_direct_absorption_percent": 0.0}, "measured": ["Measured on LaScO3 (Pnma): refractive index 2.15 (film, ellipsometry at 400 nm).", "Measured on LaScO3 (Pnma): refractive index 2.11 (film, ellipsometry at 400 nm)."], "structure": {"cell": {"a": 3.759, "c": 12.324}, "sites": [["La", "2a", 0, 0, 0], ["Sc", "2c", "1/3", "2/3", 0.25], ["O", "2b", 0, 0, 0.25], ["O", "4f", "1/3", "2/3", 0.0859]], "relaxed_in": "r²SCAN", "starting_structure": "a calculated one from the Alexandria database"}, "ground_state": {"method": "r²SCAN", "program": "dft", "energy_above_hull_meV_per_atom": 105, "magnetic_order": "none"}, "notes_on_the_results": {"notes": ["Every transition is moved up by 1.16 eV, which makes the least direct gap 5.01 eV, as in HSE06. The band gap in HSE06 is 4.91 eV, and without phonons nothing is absorbed between the two.", "The transition across r²SCAN's least direct gap, at K, is forbidden or nearly so: its Kane energy 2|p|²/m is under 0.01 eV. The first transition at that point whose mean Kane energy is 1 eV or more lies 1.80 eV higher.", "Direct absorption that is under 1 per μm, but can still matter in a thick piece, begins at the least direct gap of 5.01 eV.", "The polarisations' onsets lie close together: their spread, from where one reaches 1 per μm to where all do, is 0.07 eV.", "Up to 12 eV, the mean ε₂, smoothed, has peaks of 6.9 at 7.1 eV, 6.8 at 7.8 eV, 5.7 at 10.1 eV and 4.3 at 11.7 eV.", "The onsets share the error of HSE06's gap. In our tests on crystals other than halides to which it gave 4 to 6 eV, HSE06 missed 14 measured band gaps by 0.4 eV on average, nearly always too narrow, and 28 edges of absorption by as much, either way.", "The remaining notes are on the crystal's structure and ground state.", "The crystal lies 105 meV per atom above another structure of this formula, a measured one (COD 1532823) in space group Pnma."]}, "run_times": {"this_property": ["HSE06 single point with band energies (10 atoms, 50 k-points, bands at 6 k-points): 13 s on 16 vCPUs (AMD EPYC).", "r²SCAN single point with independent-particle optics, 2 runs (10 atoms, 192 k-points): 9 s (1 k-point for the optics, 53 empty bands) and 3.8 min (67 empty bands) on 4 vCPUs (AMD EPYC).", "Together these used 19 vCPU-minutes."]}}